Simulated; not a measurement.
{"formula": "Ba2AuSi3", "space_group": "Fddd", "property": "electric field gradients and quadrupole couplings", "method": {"name": "r²SCAN", "program": "dft", "known_error": "These runs use's own PAW data, which differ from the ground state's."}, "notes": ["The gradients are for atoms at rest. Vzz is the tensor's principal value of largest size. A coupling is the size of eQVzz/h, for the isotope's tabulated quadrupole moment Q (Stone, IAEA, INDC(NDS)-0833, 2021). A site's number counts its element's sites in the structure's order.", "Spin–orbit coupling is left out, which can move the gradients at and beside Au. In our tests it moved some heavy elements' by next to nothing, and Bi's in Bi₂Se₃ by over half."], "caution": "Some of these results are doubtful; see the notes after them.", "values": {"sites": {"Ba1": {"Vzz_1e21_V_per_m2": -8.17, "asymmetry": 0.24, "isotope": "137Ba", "quadrupole_coupling_size_MHz": 46.6, "highest_NQR_line_MHz": 23.5}, "Ba2": {"Vzz_1e21_V_per_m2": -6.51, "asymmetry": 0.31, "isotope": "137Ba", "quadrupole_coupling_size_MHz": 37.2, "highest_NQR_line_MHz": 18.9}, "Au": {"Vzz_1e21_V_per_m2": 49.0, "asymmetry": 0.03, "Vzz_axis": "along c", "isotope": "197Au", "quadrupole_coupling_size_MHz": 648, "highest_NQR_line_MHz": 324}, "Si1": {"Vzz_1e21_V_per_m2": 1.54, "asymmetry": 0.31}, "Si2": {"Vzz_1e21_V_per_m2": 1.45, "asymmetry": 0.4}}}, "structure": {"origin_choice": 2, "cell": {"a": 8.499, "b": 14.725, "c": 20.103}, "sites": [["Ba", "16g", 0.125, 0.125, 0.0005], ["Ba", "16g", 0.125, 0.125, 0.5012], ["Au", "16f", 0.125, 0.2919, 0.125], ["Si", "16f", 0.125, 0.4624, 0.125], ["Si", "32h", 0.1182, 0.2938, 0.8769]], "relaxed_in": "r²SCAN", "starting_structure": "a calculated one from the Alexandria database"}, "ground_state": {"method": "r²SCAN", "program": "dft", "energy_above_hull_meV_per_atom": 0, "magnetic_order": "none"}, "notes_on_the_results": {"notes": ["Among the atoms of Au, Vzz lies along 2 different directions.", "By Löwdin's projections in the DFT code, Au's d orbitals hold 9.60 electrons, and dxy + dx²−y² − (dxz + dyz)/2 − dz² is −0.05, with z along the axis of Vzz. These counts move charge from anions to cations, so they compare only between sites with like neighbours, and to about 0.03 electron. A positive imbalance makes Vzz more positive, but uneven p orbitals, which aren't counted, often outweigh it.", "The gradient at Au is less sure than the known error says. Those of linear gold(I) were 11 to 38% too small, and those of square-planar gold(III) up to 1.9 mm/s off, most of all where the measured one is near zero.", "At Ba1, Ba2, Si1 and Si2, a coarser mesh of k-points may change the gradient by up to a quarter, or by 0.04 × 10²¹ V/m² where it is small.", "The remaining notes are on the crystal's structure and ground state.", "The ground state's bands, in r²SCAN, touch or overlap only slightly, and that functional can close a real gap."]}, "run_times": {"this_property": ["r²SCAN single point with electric field gradients (24 atoms, 384 k-points): 2.1 min on 4 vCPUs (Intel Xeon).", "r²SCAN single point with electric field gradients on a coarser k-mesh as a check (24 atoms, 160 k-points): 66 s on 4 vCPUs (Intel Xeon).", "r²SCAN single point (24 atoms, 160 k-points): 34 s on 16 vCPUs (Intel Xeon).", "Together these used 22 vCPU-minutes."]}}